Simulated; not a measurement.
{"formula": "K4Pu3HfS8", "space_group": "R-3m", "property": "relaxed structure and formation energy", "method": {"name": "r²SCAN+rVV10", "program": "dft", "known_error": "On compounds of Pa to Cm in our tests, with or without rVV10, it missed over 50 measured formation enthalpies by 0.07 to 0.08 eV per atom and 147 volumes by 2.2% on average."}, "notes": ["A learned potential took the relaxation's first steps, and DFT finished it. No distortion of lower symmetry was looked for, except any that an order of spins or orbitals brings, so the crystal may be unstable against one.", "The values with spin–orbit coupling rest on a further run, with no atom moved and the spins started along c. All the others leave it out. With Pa to Cm we haven't tested the coupling's effect on the formation energy against measurement, and it can differ much between functionals and between programs.", "The hull is built from a list of measured and predicted phases of these elements, in the same method. Most of those were relaxed by a learned potential and then loosely by DFT, which in a few left the potential's cell as it was.", "In our tests the cohesive energies of 22 transition metals missed by 0.4 eV per atom on average, and a compound carries its elements' errors in proportion.", "In our tests the cohesive energies of Th to Cm missed by up to 1 eV per atom.", "The density takes Pu's mass number as 244.", "The states at the Fermi level are averaged over about 0.1 eV.", "A label such as K1 counts that element's sites, in the structure's order.", "Our list of phases has no other structure of this formula, so none was compared.", "A partly filled 5f shell has several states in r²SCAN, and a calculation can end in one that is up to 0.1 eV per atom above the lowest, with another gap and another ranking of the magnetic orders. In our tests, r²SCAN's volumes for metals with moments on plutonium ran from 6% too small to 10% too large.", "The moments on plutonium are the spins alone, without the orbital moment, which opposes the spin and is usually as large or larger. The real moments on plutonium, and their order, may be quite different, and in many such metals they vanish. With five 5f electrons plutonium's real moment is about 1 μB at most, and with six it is zero, so a larger spin here doesn't mean a larger real moment.", "Plutonium has no stable isotope, so this crystal is radioactive.", "DFT can miss strong correlation in the 5f bands of plutonium, so the real states at the Fermi level may be quite different.", "r²SCAN+rVV10 can give a metal moments that are too large, or that the real one lacks, and can choose the wrong order."], "caution": "Some of these results are doubtful; see the notes after them.", "values": {"formation_energy_eV_per_atom": -1.904, "energy_above_hull_meV_per_atom": 9, "cohesive_energy_eV_per_atom": 4.79, "band_gap_eV": 0.0, "states_at_fermi_level_per_eV_per_atom": 0.52, "unenhanced_sommerfeld_coefficient_mJ_per_K2_per_mol_of_atoms": 1.23, "density_g_per_cm3": 5.35, "volume_Å3_per_atom": 25.68, "magnetic_order": "ferromagnetic", "kind_of_order_is_decided_in_this_method": false, "net_moment_μB_per_formula_unit": 16.0, "formation_energy_with_spin_orbit_eV_per_atom": -1.884, "band_gap_with_spin_orbit_eV": 0.0, "states_at_fermi_level_with_spin_orbit_per_eV_per_atom": 0.78, "dimensions_of_bonding": 3, "is_polar": false, "nearest_neighbours_Å": {"Hf–S": 2.6, "Pu–S": 2.8, "K–S": 3.13}, "neighbours": {"K1": "6 S at 3.32 Å [KS₆ octahedron, angles 82 to 98°]", "K2": "6 S at 3.13 Å [KS₆ octahedron, angles 74 to 106°]", "Pu": "6 S (2 at 2.80 and 4 at 2.83 Å) [PuS₆ octahedron, angles 79 to 101°]", "Hf": "6 S at 2.60 Å [HfS₆ octahedron]", "S1": "3 Pu at 2.80 Å and 3 K at 3.13 Å", "S2": "1 Hf at 2.60 Å, 2 Pu at 2.83 Å and 3 K (2 at 3.13 and 1 at 3.32 Å)"}, "lowest_mixture_of_other_formulas": [{"formula": "KPuS2", "space_group": "R-3m", "share_of_atoms": 0.75, "formation_energy_eV_per_atom": -1.972, "structure_is_by_analogy": true}, {"formula": "K2HfS3", "space_group": "P6_3/mcm", "share_of_atoms": 0.188, "formation_energy_eV_per_atom": -1.735, "structure_is_by_analogy": true}, {"formula": "HfS", "space_group": "P-6m2", "share_of_atoms": 0.062, "formation_energy_eV_per_atom": -1.741, "structure_is_from": "the Materials Project"}], "energy_above_that_mixture_meV_per_atom": 9}, "structure": {"cell": {"a": 8.098, "c": 21.704}, "sites": [["K", "3a", 0, 0, 0], ["K", "9e", 0.5, 0, 0], ["Pu", "9d", 0.5, 0, 0.5], ["Hf", "3b", 0, 0, 0.5], ["S", "6c", 0, 0, 0.2375], ["S", "18h", 0.1542, 0.8458, 0.5667]], "relaxed_in": "r²SCAN+rVV10", "before_relaxation": {"source": "a calculated one from the Alexandria database", "space_group": "R-3m", "cell": {"a": 8.068, "c": 22.024}, "sites": [["K", "3a", 0, 0, 0], ["K", "9e", 0.5, 0, 0], ["Pu", "9d", 0.5, 0, 0.5], ["Hf", "3b", 0, 0, 0.5], ["S", "6c", 0, 0, 0.2344], ["S", "18h", 0.156, 0.844, 0.5659]]}}, "notes_on_the_results": {"notes": ["Through its 6 S, Pu shares edges with 4 Pu and 2 Hf. Through its 6 S, Hf shares edges with 6 Pu. That count leaves out K.", "The formation energy is relative to bcc K, distorted δ-Pu (not its usual form, antiferromagnetic in r²SCAN+rVV10, unlike the real metal), hcp Hf and orthorhombic S₈.", "The magnetic order is undecided, since the lowest states are too close to rank with confidence.", "Spin–orbit coupling's change in the states at the Fermi level is so large that it may come from a sharp peak in the density of states, and is then unreliable."]}, "run_times": {"relaxation_and_ground_state": ["The learned potential PET-OMat, first guess at the structure, which DFT may not use (16 atoms): 8 s on 4 vCPUs (Intel Xeon).", "r²SCAN+rVV10 single point (16 atoms, 3×3×3 k-mesh, spin-polarised): 65 s on 4 vCPUs (AMD EPYC).", "r²SCAN+rVV10 single point, 13 runs (spin-polarised): from 12 s (16 atoms, 108 k-points, light settings) to 17 min (64 atoms, 64 k-points, light settings) on 16 vCPUs, summing to 33 min.", "r²SCAN+rVV10 relaxation (16 atoms, 100 k-points, spin-polarised, 7 steps): 1.9 min on 16 vCPUs (AMD EPYC).", "r²SCAN+rVV10 single point with band energies, 2 runs (16 atoms, 784 k-points, spin-polarised): 3.2 min (bands at 3 k-points) and 4.3 min (bands at 65 k-points) on 16 vCPUs (Intel Xeon).", "r²SCAN+rVV10 single point with density of states (16 atoms, 4×4×4 k-mesh, 8×8×8 k-mesh for the density of states, spin-polarised): 29 s on 16 vCPUs (AMD EPYC).", "r²SCAN+rVV10+SOC single point with density of states (16 atoms, 4×4×4 k-mesh, 8×8×8 k-mesh for the density of states): 9.8 min on 16 vCPUs (Intel Xeon).", "Together these used 14 vCPU-hours."]}}